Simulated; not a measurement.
{"formula": "Ni6Al3Si", "space_group": "P2_1/m", "property": "Bader charges", "method": {"name": "r²SCAN, with Bader's analysis of the density", "program": "our DFT code", "known_error": "In our tests on over 100 crystals, our DFT code's and VASP's mean charges of an element differed by 0.01 e in the median, and by about 0.3 e at most, in perchlorates, where our DFT code's match a calculation with all the electrons."}, "notes": ["Sites are numbered by element in the order of the structure's list, and are given only where an element's atoms differ by 0.05 e or more.", "A Bader charge is not an oxidation state: in a salt it's usually smaller, and in an alloy it also counts how the atoms share the space.", "Our own script averages the atoms' charges, and gives any maximum of the density on a bond between two like atoms of a non-metal or metalloid to those atoms.", "Electrons between the atoms, as in an electride, count as an atom's unless the density has a maximum there."], "values": {"mean_charges_e": {"Ni": -1.03, "Al": 1.92, "Si": 0.4}, "charges_of_unlike_sites_e": {"Ni1": -1.61, "Ni2": -0.9, "Ni3": -0.23, "Ni4": -1.16, "Ni5": -0.86, "Ni6": -1.41}, "mean_basin_volumes_Å3": {"Ni": 14.1, "Al": 5.5, "Si": 11.0}}, "structure": {"cell": {"a": 6.881, "b": 4.014, "c": 8.527, "beta": 107.15}, "sites": [["Ni", "2e", 0.0483, 0.25, 0.4076], ["Ni", "2e", 0.2687, 0.25, 0.0015], ["Ni", "2e", 0.3527, 0.25, 0.3104], ["Ni", "2e", 0.4427, 0.25, 0.6159], ["Ni", "2e", 0.6421, 0.25, 0.1834], ["Ni", "2e", 0.8428, 0.25, 0.804], ["Al", "2e", 0.1441, 0.25, 0.7035], ["Al", "2e", 0.7324, 0.25, 0.5016], ["Al", "2e", 0.9634, 0.25, 0.1061], ["Si", "2e", 0.5566, 0.25, 0.8919]], "relaxed_in": "r²SCAN", "starting_structure": "a calculated one from the Alexandria database"}, "ground_state": {"method": "r²SCAN", "program": "our DFT code", "energy_above_hull_meV_per_atom": 52, "magnetic_order": "none"}, "run_times": {"this_property": ["Our DFT code, r²SCAN single point with Bader charges (20 atoms, 384 k-points): 42 s on 16 vCPUs (AMD EPYC)."]}}